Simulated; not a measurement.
{"reaction": "Cu(acac)(CO) → Cu(acac) + CO", "what": "Loss of CO from (acetylacetonato)(carbonyl)copper as a neutral molecule, in the gas", "ligands": {"acac": "acetylacetonato", "CO": "carbonyl"}, "about": "Each species is calculated as one uncharged molecule in vacuum, in its lowest form found, whatever its form in a real solid, liquid or vapour. Molecules are chosen to fill series, and some have never been made.", "series": ["Loss of L from Cu(acac)L as a neutral molecule, in the gas", "Loss of CO from Cu(CO)Z as a neutral molecule, in the gas"], "method": {"program": "The DFT code, in Gaussian basis sets, with all electrons and scalar relativity (X2C).", "structures": "Shapes, conformers and spins were searched with the learned potential OrbMol-v2. The lowest few of each spin were then relaxed in PBE0-D3(BJ), which also gave the harmonic vibrations. That used x2c-TZVPPall on C and H, and the energies' basis on other atoms.", "energies": "Single points on those structures, each with a search for lower electronic states, in x2c-TZVPPall (quadruple zeta from K on) with added diffuse functions, and with no counterpoise correction. Open shells are unrestricted, and so is a singlet where that lowers it. Each species has the spin that is lowest in ωB97M-V, which is the main method. ωB97M(2) is a double hybrid. Its second-order term can fail badly for a partly filled d shell, above all in the first row.", "CCSD(T)": "On restricted Hartree–Fock orbitals, in x2c-TZVPPall, plus MP2's change on going to x2c-QZVPPall with added diffuse functions. Hf to Hg instead have cc-pwCVTZ-PP and cc-pwCVQZ-PP, with core potentials. The valence is correlated, with any shells just under it, and the rest is frozen. It isn't extrapolated to a complete basis.", "thermal_terms": "An ideal gas at 1 bar, of rigid rotors with PBE0-D3(BJ)'s unscaled harmonic vibrations. The entropy of modes under about 100 cm⁻¹ is damped by Grimme's formula. Only one conformer counts, so entropies and free energies of floppy molecules are rough. All the methods share these terms, and the spin–orbit shift.", "charges_and_bond_orders": "Intrinsic charges and spin populations come from the DFT code's own form of intrinsic atomic orbitals, and bond orders are Wiberg–Mayer indices in similar orbitals.", "spin_orbit_coupling": "Only degenerate radicals' first-order lowering is counted, from their PBE0 orbitals, or for a free atom from the DFT code's built-in PBE atom."}, "check_against_measurements": "On 25 measured binding enthalpies of neutral ligands (mostly CO on transition metals, and amines and ethers on group 13), ωB97M-V is off by a mean of 13 kJ/mol (12%), and misses the marks that were set beforehand. Its changes between like molecules are 52% off, and 23 of the 27 clear ones have the right sign. The other methods' mean errors are PBE0-D3(BJ) 14% (a miss), r²SCAN-D4 17% (a miss), ωB97M(2) 27% (a miss), CCSD(T) 9.9% on 18. CCSD(T)'s leaves out 2 cases with a free Cu atom or opposed spins, withheld by a rule made after this check showed that such values can be far off.", "check_of_the_search": "Of 139 random reactions that were searched again, with 2.5 times the effort and other random starts, 0 of 263 species and 2 of 32 saddles came out over 4 kJ/mol lower. The largest fall in a barrier was 41 kJ/mol (13%). The reaction enthalpies moved by a mean of 0.1 kJ/mol (0.04%). That leaves out 1 whose repeat hadn't ended.", "products_less_reactants": {"enthalpy_at_298_K_kJ_per_mol": {"ωB97M-V": 136.2, "PBE0-D3(BJ)": 160.2, "r²SCAN-D4": 202.3, "ωB97M(2)": 172.8, "CCSD(T)": 150.2}, "agreement": "The 5 values agree on its sign. They span 66 kJ/mol, or 49% of ωB97M-V's.", "its_parts_kJ_per_mol": {"ωB97M-V electronic energy": 142.5, "spin–orbit shift": 0.0, "PBE0-D3(BJ) zero-point energy": -8.1, "heating to 298 K": 1.8}, "PBE0-D3(BJ)_entropy_at_298_K_J_per_mol_K": 147, "ωB97M-V_Gibbs_energy_at_1_bar_kJ_per_mol": {"298 K": 92, "500 K": 61, "700 K": 31}, "D3(BJ)_dispersion's_part_of_PBE0's_value_kJ_per_mol": 4.2}, "the_broken_bond_in_PBE0-D3(BJ)": {"ligand": "CO", "distances_Å": {"Cu–C": 1.765}, "bond_order": 0.75, "relaxed_force_constant_N_per_m": 277, "ligand's_intrinsic_charge_e": -0.11, "ligand's_Bader_charge_e": -0.1, "electronic_energy_to_part_the_unrelaxed_fragments_kJ_per_mol": 185, "their_relaxation_afterwards_kJ_per_mol": {"the rest": -19, "the ligand": 0}}, "ceilings_on_the_rate": {"method": "A rough ceiling, as no path was searched: the equilibrium constant, times the rate at which the two products would rejoin if every collision of hard spheres 5 Å across did so, and at most kT/h. A barrier to rejoining, a change of spin or the need to line up makes the real rate lower, perhaps by powers of ten. It's the forward rate alone, in the high-pressure limit, so a small molecule at a reactor's pressure can be far slower, and a surface far faster. The rates aren't checked against measurements, and an error of 10 kJ/mol changes one 8-fold at 300 °C. The methods share their entropies, whose error can be tenfold too, and isn't in the spread.", "200 °C": {"log10_of_the_rate_per_s": {"ωB97M-V": 2.7, "PBE0-D3(BJ)": 0.0, "r²SCAN-D4": -4.6, "ωB97M(2)": -1.4, "CCSD(T)": 1.1}, "spread_across_methods_in_powers_of_ten": 7.3, "in_ωB97M-V": {"set_by": "the products' parting", "ΔH_kJ_per_mol": 135, "log10_of_the_prefactor_of_exp(−ΔH/RT)_per_s": 17.6}}, "300 °C": {"log10_of_the_rate_per_s": {"ωB97M-V": 5.3, "PBE0-D3(BJ)": 3.1, "r²SCAN-D4": -0.7, "ωB97M(2)": 1.9, "CCSD(T)": 4.0}, "spread_across_methods_in_powers_of_ten": 6.0, "in_ωB97M-V": {"set_by": "the products' parting", "ΔH_kJ_per_mol": 134, "log10_of_the_prefactor_of_exp(−ΔH/RT)_per_s": 17.5}}, "400 °C": {"log10_of_the_rate_per_s": {"ωB97M-V": 7.1, "PBE0-D3(BJ)": 5.2, "r²SCAN-D4": 2.0, "ωB97M(2)": 4.3, "CCSD(T)": 6.0}, "spread_across_methods_in_powers_of_ten": 5.1, "in_ωB97M-V": {"set_by": "the products' parting", "ΔH_kJ_per_mol": 133, "log10_of_the_prefactor_of_exp(−ΔH/RT)_per_s": 17.4}}}, "species": [{"species": "Cu(acac)(CO)", "name": "(acetylacetonato)(carbonyl)copper", "formula": "C6H7CuO3", "spin": "singlet", "starts_relaxed": {"by the learned potential": 40, "by DFT, until clearly higher": 1}, "in_PBE0-D3(BJ)": {"bonds_to_the_centre": [{"ligand": "acac", "count": 1, "binds": "by 2 of its 2 possible donor atoms", "distances_Å": {"Cu–O": [1.923, 1.923]}, "sum_of_those_bonds'_orders": 0.42, "ligand's_intrinsic_charge_e": -0.73}, {"ligand": "CO", "count": 1, "distances_Å": {"Cu–C": 1.765}, "bond_order": 0.75, "relaxed_force_constant_N_per_m": 277, "ligand's_intrinsic_charge_e": -0.11}], "angles_degrees": {"C–Cu–O": [132], "O–Cu–O": [96]}, "centre's_charge_e": {"intrinsic": 0.85, "Bader": 0.8}, "dipole_moment_D": 1.2, "highest_filled_level_eV": -6.63, "orbital_gap_eV": 5.05, "zero_point_energy_kJ_per_mol": 317.0, "entropy_at_298_K_J_per_mol_K": 439, "strongest_harmonic_infrared_bands_[cm⁻¹,km/mol]": [[1448, 232], [1505, 166], [1575, 460], [1652, 583], [2195, 830]], "atoms_Å": "Cu 0.000 0.000 0.000; C 3.049 1.735 2.296; C 1.852 0.905 1.934; O 1.498 0.967 0.720; C 1.229 0.144 2.929; C 0.111 -0.675 2.743; C -0.438 -1.434 3.916; O -0.504 -0.850 1.650; H 2.844 2.780 2.057; H 3.896 1.426 1.680; H 3.316 1.649 3.347; H 1.647 0.193 3.925; H -1.489 -1.170 4.052; H 0.108 -1.236 4.836; H -0.403 -2.503 3.697; C -0.685 -0.078 -1.625; O -1.126 -0.126 -2.666"}}, {"species": "Cu(acac)", "name": "(acetylacetonato)copper", "formula": "C5H7CuO2", "spin": "singlet", "spins_tried": ["singlet", "triplet"], "starts_relaxed": {"by the learned potential": 30, "by DFT, until clearly higher": 2}, "in_PBE0-D3(BJ)": {"bonds_to_the_centre": [{"ligand": "acac", "count": 1, "binds": "by 2 of its 2 possible donor atoms", "distances_Å": {"Cu–O": [1.877, 1.877]}, "sum_of_those_bonds'_orders": 0.59, "ligand's_intrinsic_charge_e": -0.72}], "angles_degrees": {"O–Cu–O": [115]}, "centre's_charge_e": {"intrinsic": 0.71, "Bader": 0.69}, "dipole_moment_D": 0.89, "highest_filled_level_eV": -5.9, "orbital_gap_eV": 4.65, "zero_point_energy_kJ_per_mol": 295.5, "entropy_at_298_K_J_per_mol_K": 389, "strongest_harmonic_infrared_bands_[cm⁻¹,km/mol]": [[1438, 440], [1470, 78], [1496, 187], [1552, 335], [1607, 384]], "atoms_Å": "Cu 0.000 0.000 0.000; C -3.545 -0.303 1.868; C -2.378 0.107 1.014; O -1.358 -0.647 1.123; C -2.526 1.251 0.203; C -1.638 1.881 -0.692; C -2.121 3.107 -1.413; O -0.445 1.539 -0.979; H -4.401 0.359 1.760; H -3.230 -0.323 2.913; H -3.837 -1.321 1.603; H -3.492 1.729 0.281; H -1.451 3.939 -1.186; H -3.139 3.381 -1.148; H -2.060 2.933 -2.489"}}, {"species": "CO", "name": "carbon monoxide", "formula": "CO", "smiles": "[C-]#[O+]", "spin": "singlet"}], "run_times": ["search over shapes, conformers and spins, with the learned potential OrbMol-v2, 3 runs (2 to 17 atoms): 11 to 53 s each on 4 vCPUs (AMD EPYC, Intel Xeon).", "PBE0-D3(BJ) relaxations and vibrations, in the DFT code, 2 runs (15 to 17 atoms): 197 s each on 8 vCPUs (AMD EPYC).", "single points in four functionals, with PBE0's charges and bond orders, in the DFT code, 2 runs (15 to 17 atoms): 120 to 237 s each on 8 vCPUs (AMD EPYC).", "PBE0-D3(BJ) relaxations and vibrations, in the DFT code (2 atoms): 6 s on 4 vCPUs (AMD EPYC).", "single points in four functionals, with PBE0's charges and bond orders, in the DFT code (2 atoms): 9 s on 4 vCPUs (AMD EPYC).", "CCSD(T) in a triple-zeta basis, and MP2 in a quadruple-zeta one, in the DFT code, 2 runs (15 to 17 atoms): 225 to 852 s each on 16 vCPUs (AMD EPYC).", "CCSD(T) in a triple-zeta basis, and MP2 in a quadruple-zeta one, in the DFT code (2 atoms): 3 s on 4 vCPUs (AMD EPYC).", "PBE0-D3(BJ) single points of the two unrelaxed fragments, in the DFT code (15 atoms): 38 s on 4 vCPUs (AMD EPYC)."]}